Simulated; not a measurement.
{"formula": "P4S3", "space_group": "Pnma", "property": "relaxed structure and ground state", "method": {"name": "rev-vdW-DF2", "program": "VASP 6.6.1", "in_general": "The crystal is relaxed with density functional theory in VASP, a plane-wave PAW code, using rev-vdW-DF2, a nonlocal van der Waals functional, with spin. DFT starts from a learned potential's guess (PET-MAD or PET-OMat) where that lies near the starting structure, and from the starting structure too where the guess goes far. A few collinear magnetic orders are tried wherever a moment survives, and the relaxation keeps the starting symmetry unless such an order lowers it. All this is at 0 K, for perfectly ordered crystals, without zero-point energy, spin–orbit coupling or a Hubbard U. VASP gives the energies, forces and stresses, and our own optimiser moves the atoms and the cell, with the stress corrected for the finite cutoff."}, "values": {"volume_Å3_per_atom": 24.09, "density_g_per_cm3": 2.17, "formation_energy_eV_per_atom": -0.134, "band_gap_eV": 2.31, "least_direct_gap_eV": 2.32, "magnetic_order": "none"}, "structure": {"cell": {"a": 10.42, "b": 9.53, "c": 13.588}, "sites": [["P", "4c", 0.0185, 0.25, 0.0042], ["P", "4c", 0.0826, 0.25, 0.2445], ["P", "4c", 0.2164, 0.25, 0.6815], ["P", "4c", 0.4653, 0.25, 0.9709], ["P", "8d", 0.0503, 0.1315, 0.7499], ["P", "8d", 0.2374, 0.131, 0.162], ["S", "4c", 0.1695, 0.25, 0.5297], ["S", "4c", 0.4273, 0.25, 0.3552], ["S", "8d", 0.0665, 0.5794, 0.3718], ["S", "8d", 0.1492, 0.0804, 0.0268]], "relaxed_in": "rev-vdW-DF2", "starting_structure": "a calculated one from the Materials Project", "before_relaxation": {"space_group": "Pnma", "cell": {"a": 10.702, "b": 9.864, "c": 14.258}, "sites": [["P", "4c", 0.0228, 0.25, 0.0097], ["P", "4c", 0.0797, 0.25, 0.2358], ["P", "4c", 0.208, 0.25, 0.6789], ["P", "4c", 0.4683, 0.25, 0.965], ["P", "8d", 0.048, 0.137, 0.7428], ["P", "8d", 0.2301, 0.1366, 0.16], ["S", "4c", 0.1651, 0.25, 0.5357], ["S", "4c", 0.4315, 0.25, 0.3595], ["S", "8d", 0.0634, 0.5868, 0.3724], ["S", "8d", 0.1475, 0.0875, 0.0318]]}}, "notes_on_the_results": {"notes": ["Relaxed P₄S₃: space group Pnma, 56 atoms in the primitive cell, 24.09 Å³ per atom, 2.17 g/cm³", "Neighbours: P1 and P4 have 3 S at 2.13 to 2.14 Å. P2, P3, P5 and P6 have 1 S at 2.11 to 2.12 Å and 2 P at 2.26 to 2.27 Å. S1, S2, S3 and S4 have 2 P at 2.11 to 2.14 Å (103 to 104° apart).", "The strongest bonds, judged by their lengths, form separate P₄S₃ groups, and the shortest contact between those is P–S at 3.48 Å.", "DFT ends in this structure both from the starting structure and from a learned potential's guess.", "Formation energy: −0.134 eV per atom, from black P (space group Cmce; measured enthalpies usually start from red P or else from white P, which lies higher) and orthorhombic S₈ (space group Fddd).", "Magnetism: no moments survive from a start with parallel spins.", "Band gap (rev-vdW-DF2): 2.31 eV, indirect, from the zone-boundary point k = (0, 0.5, 0) to a point near k = (0, 0.31, 0). At their nearest, the two edges' k-points lie 0.12 Å⁻¹ apart. The least direct gap is 2.32 eV, at a point near k = (0, 0.38, 0). Here k is in the reciprocal axes of the conventional cell."]}, "run_times": {"this_calculation": ["The learned potential PET-MAD, first guess at the structure, which DFT may not use (56 atoms): 13 s on 4 vCPUs (Intel Xeon).", "VASP, rev-vdW-DF2 single point, 2 runs (56 atoms, 4 k-points, spin-polarised, light settings): 2.9 to 3.7 min each on 32 vCPUs.", "The learned potential PET-OMat, finite-difference Hessian to precondition DFT's relaxation, 4 runs (56 atoms): 12 to 14 s each on 4 vCPUs (Intel Xeon), summing to 50 s.", "VASP, rev-vdW-DF2 relaxation, 4 runs (56 atoms): from 9.7 min (4 k-points, 4 steps) to 27 min (4 k-points, 12 steps) on 32 vCPUs, summing to 74 min.", "VASP, rev-vdW-DF2 single point with band energies (56 atoms, 8 k-points, bands at 88 k-points): 28 min on 32 vCPUs (AMD EPYC).", "Together these used 58 vCPU-hours."]}}